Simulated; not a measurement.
{"reaction": "[In(H₂O)₆]³⁺ + C₇H₃NO₄²⁻ ⇌ [In(C₇H₃NO₄)(H₂O)₄]⁺ + 2 H₂O", "what": "Binding of C₇H₃NO₄²⁻, to give In(III) with 1 × dipicolinate, at a net charge of +1", "ligand": {"name": "dipicolinate", "as_a_neutral_molecule": "C₇H₅NO₄", "SMILES_without_its_movable_protons,_and_with_its_donors_numbered": "[n:1]1c(C([O-:4])=[O:5])cccc1C([O-:2])=[O:3]"}, "about": "An equilibrium in water at 25 °C and infinite dilution, of the sort that decides what wet etches, cleans and polishes dissolve and keep in solution. A complex here has one central atom, and is given in its lowest form found, with whatever number of bound waters that has. Ions and ligands are crossed to fill series, so many of these species would really precipitate, polymerise or react further, or form too slowly to be seen, and none of that is considered.", "series": ["Binding of C₇H₃NO₄²⁻, to give M(III) with 1 × dipicolinate, at a net charge of +1", "Binding of L, with a charge of −2, to give In(III) with 1 × L, at a net charge of +1", "Binding of C₇H₃NO₄²⁻, to give In(III) with n × dipicolinate, at a net charge of +3 − 2n"], "method": {"solvent": "There are two models of the water, both inside a continuum. The fuller one gives each solute 12 explicit outer waters, beyond any that are bound to its centre. The other has no outer waters. The continuum has no hydrogen bonds, and hydrates small or highly charged ions too weakly, so without outer waters a reaction that neutralises charge is often too favourable by many powers of ten.", "structures": "The learned potential OrbMol-v2, with a cheap continuum and corrections from DFT, searched the number of bound waters, the donors, the protons' places, the shape and the conformation. The lowest forms were then relaxed in B3LYP-D4 by PySCF, in C-PCM water with SMD's radii, with def2-SVP on H to F, def2-TZVP on heavier atoms (less the main groups' f functions), and diffuse functions on N, chalcogens and halogens. They were ranked by their free energy in ωB97M-V, the main method, less 8 kJ/mol for each bound water, which is our estimate of its gain from outer waters. The lowest was given outer waters, as were any close second and any likely form with one or two more bound waters, which may last only among outer ones. The lowest of those was then taken, by that method and the potential's vibrations, or by DFT's own where those were in doubt. It's used in every method. The model with no outer waters uses the form from which that cluster was begun, which needn't be its own lowest. Except under its clusters, a species is described below as it is with no outer waters.", "outer_waters": "The learned potential searched about 250 arrangements of the outer waters on that form, and B3LYP-D4 relaxed the whole of the likeliest cluster in which the solute keeps its protons and ligands. Its vibrations are from one-sided differences of DFT's forces, less the potential's estimate of their anharmonic error. A solute X has the chemical potential of X(H₂O)₁₂, less that of (H₂O)₁₂ at a twelfth of the liquid's concentration. One minimum so stands for the liquid's many arrangements. Bound waters may come off as it relaxes, which leaves more than 12 outer ones, and those further ones are subtracted at water's own chemical potential. The solute's conformation isn't searched again among the waters, so it may keep an inner hydrogen bond that they would really open. A free ligand, or an ion with only water's ligands, usually has the mean of two or three independent searches. Any CCSD(T) value with outer waters is ωB97M-V's, plus what CCSD(T) changes in the reaction without them, in which each proton is for this counted as H₃O⁺ less H₂O. There is none if a species has another form among the waters.", "free_energies": "All methods share the terms for nuclear motion: a rigid rotor with B3LYP-D4's unscaled harmonic vibrations, from differences of its forces, with Grimme's free-rotor entropy for modes under about 100 cm⁻¹. Small imaginary wavenumbers, which waters' nearly free turns often give, count as real. The terms include the spin's multiplicity and the symmetry number, which for a complex and its clusters is that of its donors on the nearest ideal polyhedron, halved if it's chiral and its ligand isn't. A linear complex has the whole molecule's, if that is larger. Other forms, conformers and orbital degeneracy aren't counted. Solutes are at 1 mol/L, and water is the pure liquid.", "energies": "Final energies are single points by PySCF, in the def2-TZVPD basis with density fitting, in SMD's continuum of water at 25 °C, with SMD18's radii for Br and I and at least 2 Å for each metal. Elements past Kr have def2's scalar-relativistic core potentials, and there is no other relativity, no spin–orbit coupling and no counterpoise correction. The second continuum is C-PCM, with 1.2 times the van der Waals radii (1.32 Å for H, and at least 2.4 Å for metals) and no surface tensions. The values in a vacuum are on the same structures. There most ions with two or more negative charges don't bind their last electrons, which only the basis holds in.", "water": "With outer waters, a water molecule's chemical potential is the step from (H₂O)₁₂ to (H₂O)₁₃, by the means of about 16 searches of each. Without them, it's that of one molecule in the continuum, at 55.34 mol/L.", "properties": "Charges, spins and Wiberg's bond orders are of ωB97M-V's orbitals in SMD, in intrinsic atomic orbitals that are built on the free atoms' Hartree–Fock orbitals. The frontier levels are that calculation's too, where the lowest empty one is often a diffuse state, and the dipole is about the centre of mass.", "tests": "Of 464 species that were searched again with twice the starts, 13 came out over 14 kJ/mol lower with outer waters, which is 2.5 powers of ten in a constant, and 13 as much higher. The largest fall was 25 kJ/mol. Of 925 searches of outer waters on ions that had several, 1 ended over 25 kJ/mol above their middle one, or the lower of two. Such a stray is left out, but wouldn't be noticed in a complex with a ligand, which nearly always has only one. In 189 reactions with no outer waters, ωB97M-V/def2-QZVPPD was 2.9 kJ/mol from the main method on average (4.2% of their free energies' mean size). In 189 reactions with no outer waters, ωB97M-V by Psi4 was 0.9 kJ/mol from the main method on average (1.3% of their free energies' mean size).", "runs": "The runs below include those on rival forms, whose warnings needn't apply to the forms that are used."}, "doubts": ["Some of these results are doubtful; see the notes after them."], "results": [{"model": "with 12 outer waters", "equation": "[In(H₂O)₆]³⁺ + C₇H₃NO₄²⁻ ⇌ [In(C₇H₃NO₄)(H₂O)₄]⁺ + 2 H₂O", "known_error": "Against 553 binding constants that were measured, or follow from measured constants, ωB97M-V's values with 12 outer waters were 2.5 powers of ten off on average (50% of their mean size), with a mean error of +1.8. The other methods' average misses were: PBE0-D3(BJ) 3.3, r²SCAN-D4 2.9, CCSD(T) 2.5 (on 131). Between like-charged cases that differ only in the ion or the ligand, the 2741 changes were off by 67% of their measured mean size, and 92% of the 1754 of a power of ten or more had the right sign. Within one oxidation state, the 2708 changes were off by 67% of their measured mean size, and 92% of the 1736 of a power of ten or more had the right sign. The check of ωB97M-V, whose marks were 2 powers of ten, 50% and 85%, was missed. For the 80 with a ligand that we class, like this one, as binding by three or more donors, the mean error was +6.2, with a standard deviation of 4.0. For the 22 with this case's charges, the mean error was +1.6, with a standard deviation of 1.7. For the 17 with this ion, the mean error was +0.4, with a standard deviation of 2.4. For the 3 with this ligand, the mean error was +4.0.", "scatter": "Independent searches of one solute's outer waters scatter by about 6 kJ/mol, which here is a standard deviation of about 1.4 in the value.", "log₁₀ K of binding": {"ωB97M-V": 16.3, "PBE0-D3(BJ)": 16.2, "r²SCAN-D4": 17.1}, "agreement": "The 3 methods agree in sign, and span 0.9, or 6% of ωB97M-V's value. They share the structures and the model of the water, whose errors aren't in that spread."}, {"model": "with no outer waters", "equation": "[In(H₂O)₆]³⁺ + C₇H₃NO₄²⁻ ⇌ [In(C₇H₃NO₄)(H₂O)₄]⁺ + 2 H₂O", "known_error": "Against 553 binding constants that were measured, or follow from measured constants, ωB97M-V's values with no outer waters were 9.3 powers of ten off on average (185% of their mean size), with a mean error of +9.3. The other methods' average misses were: PBE0-D3(BJ) 10.0, r²SCAN-D4 10.1, LC-ωPBE-D3(BJ) 10.4, CCSD(T) 9.1 (on 188). Between like-charged cases that differ only in the ion or the ligand, the 2741 changes were off by 121% of their measured mean size, and 93% of the 1754 of a power of ten or more had the right sign. Within one oxidation state, the 2708 changes were off by 120% of their measured mean size, and 93% of the 1736 of a power of ten or more had the right sign. The check of ωB97M-V, whose marks were 2 powers of ten, 50% and 85%, was missed. For the 80 with a ligand that we class, like this one, as binding by three or more donors, the mean error was +16.8, with a standard deviation of 9.9. For the 22 with this case's charges, the mean error was +14.4, with a standard deviation of 6.3. For the 17 with this ion, the mean error was +11.2, with a standard deviation of 5.1. For the 3 with this ligand, the mean error was +11.6.", "log₁₀ K of binding": {"ωB97M-V": 28.3, "PBE0-D3(BJ)": 28.3, "r²SCAN-D4": 29.1, "LC-ωPBE-D3(BJ)": 28.6}, "agreement": "The 4 methods agree in sign, and span 0.8, or 3% of ωB97M-V's value. They share the structures and the model of the water, whose errors aren't in that spread.", "in_another_continuum": {"ωB97M-V in C-PCM": 44.0}}], "free_energy's_parts_kJ_per_mol": {"ωB97M-V energy in a vacuum": -2447.2, "ωB97M-V SMD solvation": 2290.1, "B3LYP-D4 nuclear motion, with spin and symmetry": -4.2, "total with no outer waters": -161.4, "ωB97M-V change to the model with outer waters": 68.1, "total with 12 outer waters": -93.2}, "species": [{"species": "[In(H₂O)₆]³⁺", "spin": "singlet", "coordination_number": 6, "shape": "octahedral", "bonds_to_the_centre": [{"donor": "H₂O", "B3LYP-D4_lengths_Å": [2.191, 2.192, 2.193, 2.193, 2.197, 2.199], "ωB97M-V_bond_orders": [0.33, 0.33, 0.33, 0.33, 0.33, 0.33]}], "ωB97M-V_charges_e": {"In": 1.79, "H₂O, on average": 0.2}, "most_positive_proton": {"on": "O", "ωB97M-V_charge_e": 0.451, "B3LYP-D4_bond_length_Å": 0.974}, "ωB97M-V_levels_eV": {"highest filled": -13.05, "lowest empty": -0.287}, "ωB97M-V_dipole_D": 6.04, "ωB97M-V_SMD_solvation_energy_kJ_per_mol": -1974.4, "B3LYP-D4_zero_point_energy_kJ_per_mol": 389.9, "symmetry_number": 24, "searched": {"relaxations by the learned potential": 264, "constitutions ranked by DFT": 9, "forms that DFT began to relax": 6}, "other_forms": [{"form": "[In(H₂O)₇]³⁺", "spin": "singlet", "shape": "capped trigonal prismatic", "donors": {"H₂O": 7}, "free_energy_above_it_with_no_outer_waters_kJ_per_mol": {"ωB97M-V": 15.3, "PBE0-D3(BJ)": 21.7, "r²SCAN-D4": 11.4, "LC-ωPBE-D3(BJ)": 23.9}}, {"form": "[In(H₂O)₈]³⁺", "spin": "singlet", "shape": "square antiprismatic", "donors": {"H₂O": 8}, "free_energy_above_it_with_no_outer_waters_kJ_per_mol": {"ωB97M-V": 23.5, "PBE0-D3(BJ)": 35.5, "r²SCAN-D4": 18.6, "LC-ωPBE-D3(BJ)": 40.1}}], "forms_compared_with_outer_waters": {"about": "Each is from its own search, and as DFT left it. Their free energies are by ωB97M-V and the learned potential's vibrations, and are unsure by about 10 kJ/mol. ", "forms": [{"form": "[In(H₂O)₆]³⁺", "spin": "singlet", "shape": "octahedral", "donors": {"H₂O": 6}, "free_energy_kJ_per_mol": 0}, {"form": "[In(H₂O)₈]³⁺", "spin": "singlet", "shape": "dodecahedral", "donors": {"H₂O": 8}}]}, "its_clusters_with_outer_waters": [{"hydrogen_bonds_given_to_the_outer_waters": 12, "hydrogen_bonds_taken_from_them": 3, "ωB97M-V_charge_on_them_e": 0.91, "B3LYP-D4_bonds_to_the_centre_Å": {"H₂O": [2.196, 2.199, 2.2, 2.203, 2.204, 2.215]}, "ωB97M-V_chemical_potential_less_that_with_no_outer_waters_kJ_per_mol": -68.6}, {"hydrogen_bonds_given_to_the_outer_waters": 12, "hydrogen_bonds_taken_from_them": 2, "ωB97M-V_charge_on_them_e": 0.98, "B3LYP-D4_bonds_to_the_centre_Å": {"H₂O": [2.168, 2.185, 2.198, 2.198, 2.219, 2.233]}, "ωB97M-V_chemical_potential_less_that_with_no_outer_waters_kJ_per_mol": -74.7}]}, {"species": "C₇H₃NO₄²⁻", "spin": "singlet", "ωB97M-V_most_negative_donor's_charge_e": -0.77, "ωB97M-V_levels_eV": {"highest filled": -9.342, "lowest empty": 0.897}, "ωB97M-V_dipole_D": 13.99, "ωB97M-V_SMD_solvation_energy_kJ_per_mol": -827.9, "B3LYP-D4_zero_point_energy_kJ_per_mol": 243.1, "symmetry_number": 2, "searched": {"relaxations by the learned potential": 220, "constitutions ranked by DFT": 1, "forms that DFT began to relax": 4}, "its_clusters_with_outer_waters": [{"hydrogen_bonds_given_to_the_outer_waters": 0, "hydrogen_bonds_taken_from_them": 9, "ωB97M-V_charge_on_them_e": -0.62, "ωB97M-V_chemical_potential_less_that_with_no_outer_waters_kJ_per_mol": -27.3}, {"hydrogen_bonds_given_to_the_outer_waters": 0, "hydrogen_bonds_taken_from_them": 9, "ωB97M-V_charge_on_them_e": -0.6, "ωB97M-V_chemical_potential_less_that_with_no_outer_waters_kJ_per_mol": -18.4}, {"hydrogen_bonds_given_to_the_outer_waters": 0, "hydrogen_bonds_taken_from_them": 10, "ωB97M-V_charge_on_them_e": -0.66, "ωB97M-V_chemical_potential_less_that_with_no_outer_waters_kJ_per_mol": -28.1}]}, {"species": "[In(C₇H₃NO₄)(H₂O)₄]⁺", "spin": "singlet", "coordination_number": 7, "shape": "pentagonal bipyramidal", "opposite_each_other": ["H₂O and H₂O"], "bonds_to_the_centre": [{"donor": "ring N of C₇H₃NO₄", "B3LYP-D4_lengths_Å": [2.243], "ωB97M-V_bond_orders": [0.33]}, {"donor": "carboxyl O of C₇H₃NO₄", "B3LYP-D4_lengths_Å": [2.263, 2.263], "ωB97M-V_bond_orders": [0.31, 0.31]}, {"donor": "H₂O", "B3LYP-D4_lengths_Å": [2.233, 2.236, 2.284, 2.288], "ωB97M-V_bond_orders": [0.3, 0.3, 0.27, 0.27]}], "ωB97M-V_charges_e": {"In": 1.61, "C₇H₃NO₄": -1.3, "H₂O, on average": 0.17}, "most_positive_proton": {"on": "O", "ωB97M-V_charge_e": 0.443, "B3LYP-D4_bond_length_Å": 0.973}, "ωB97M-V_levels_eV": {"highest filled": -10.213, "lowest empty": -0.062}, "ωB97M-V_dipole_D": 14.71, "ωB97M-V_SMD_solvation_energy_kJ_per_mol": -450.7, "B3LYP-D4_zero_point_energy_kJ_per_mol": 511.9, "symmetry_number": 2, "searched": {"relaxations by the learned potential": 264, "constitutions ranked by DFT": 32, "forms that DFT began to relax": 9}, "other_forms": [{"form": "[In(C₇H₃NO₄)(H₂O)₃]⁺", "spin": "singlet", "shape": "octahedral", "donors": {"ring N of C₇H₃NO₄": 1, "carboxyl O of C₇H₃NO₄": 2, "H₂O": 3}, "free_energy_above_it_with_no_outer_waters_kJ_per_mol": {"ωB97M-V": 12.3, "PBE0-D3(BJ)": 6.7, "r²SCAN-D4": 15.1, "LC-ωPBE-D3(BJ)": 5.1}}], "B3LYP-D4_harmonic_wavenumbers_cm⁻¹": "25 37 70 78 84 86 93 107 114 126 136 144 164 173 174 177 187 196 226 255 286 300 306 347 350 387 439 443 477 486 491 491 500 548 589 609 644 650 655 686 700 743 779 822 830 879 933 972 1049 1053 1088 1152 1215 1216 1331 1396 1409 1459 1502 1568 1574 1578 1579 1634 1640 1664 1675 3212 3236 3238 3725 3726 3728 3730 3799 3800 3804 3805", "B3LYP-D4_atoms_Å": "In 0.000 0.000 0.000; N 0.674 2.138 -0.062; C -0.212 3.098 0.206; C -1.612 2.602 0.528; O -1.761 1.330 0.501; O -2.501 3.422 0.789; C 0.169 4.440 0.177; C 1.496 4.746 -0.139; C 2.403 3.719 -0.417; C 1.946 2.402 -0.368; C 2.802 1.177 -0.644; O 2.196 0.052 -0.544; O 3.995 1.323 -0.939; H -0.559 5.221 0.397; H 1.824 5.787 -0.169; H 3.443 3.928 -0.667; O -1.754 -1.349 0.564; O 0.670 -2.143 -0.439; O 0.537 -0.202 2.162; O -0.595 0.005 -2.152; H -1.992 -2.032 -0.086; H -2.549 -0.799 0.678; H 1.638 -2.151 -0.541; H 0.467 -2.800 0.248; H 0.205 -1.010 2.590; H 1.496 -0.188 2.325; H -0.840 -0.866 -2.512; H -1.347 0.593 -2.342", "its_clusters_with_outer_waters": [{"hydrogen_bonds_given_to_the_outer_waters": 8, "hydrogen_bonds_taken_from_them": 7, "ωB97M-V_charge_on_them_e": 0.33, "B3LYP-D4_bonds_to_the_centre_Å": {"carboxyl O of C₇H₃NO₄": [2.291, 2.308], "ring N of C₇H₃NO₄": [2.293], "H₂O": [2.189, 2.203, 2.268, 2.287]}, "ωB97M-V_chemical_potential_less_that_with_no_outer_waters_kJ_per_mol": -46.1}], "the_first_cluster's_B3LYP-D4_atoms_Å": "In 0.000 0.000 0.000; N 0.751 2.166 -0.001; C -0.047 3.140 0.439; C -1.404 2.669 0.914; O -1.607 1.415 0.860; O -2.238 3.498 1.332; C 0.378 4.469 0.444; C 1.666 4.755 -0.017; C 2.487 3.719 -0.471; C 1.981 2.418 -0.450; C 2.744 1.200 -0.925; O 2.095 0.101 -0.921; O 3.928 1.323 -1.286; H -0.283 5.257 0.802; H 2.029 5.784 -0.024; H 3.496 3.908 -0.837; O -1.818 -1.298 0.395; O 0.744 -2.144 -0.281; O 0.699 -0.126 2.086; O -0.785 0.392 -2.006; H -1.988 -1.941 -0.344; H -2.665 -0.785 0.472; H 1.728 -2.250 -0.153; H 0.335 -2.739 0.395; H -0.084 -0.071 2.695; H 1.207 -0.953 2.334; H -0.194 -0.010 -2.700; H -1.732 0.105 -2.172; O -3.311 -0.370 -2.353; H -3.135 -1.333 -2.273; H -3.718 -0.144 -1.487; O 1.979 -2.371 2.723; H 2.560 -2.496 1.940; H 1.195 -2.925 2.535; O -2.404 -2.915 -1.717; H -1.562 -3.154 -2.176; H -2.886 -3.744 -1.575; O -4.235 -0.074 0.293; H -4.421 0.774 0.775; H -4.988 -0.655 0.478; O -4.697 2.288 1.565; H -3.820 2.747 1.547; H -4.900 2.169 2.505; O 0.117 -3.189 -2.727; H 0.434 -2.920 -1.829; H 0.517 -4.054 -2.905; O 3.319 -2.641 0.264; H 3.548 -3.557 0.042; H 4.012 -2.078 -0.175; O 5.153 -1.120 -1.019; H 5.967 -0.958 -0.518; H 4.753 -0.225 -1.161; O -2.610 6.233 1.702; H -2.410 5.280 1.572; H -2.452 6.388 2.645; O -0.510 -3.405 1.794; H -0.936 -4.272 1.713; H -1.218 -2.746 1.648; O 1.132 -0.717 -3.525; H 0.862 -1.657 -3.424; H 1.717 -0.553 -2.759; O -1.685 0.140 3.340; H -1.938 0.649 2.541; H -1.738 0.775 4.070"}], "notes_on_the_results": {"doubts": ["C₇H₃NO₄²⁻: In a cluster with outer waters: It has an imaginary wavenumber of 101i cm⁻¹, which was counted as real, so it may not be a minimum."]}, "run_times": ["a search by a learned potential (OrbMol-v2, with a cheap continuum), with single points by B3LYP-D4 in C-PCM water in PySCF, 2 runs (3 to 25 atoms): 18 to 179 s each on 8 vCPUs (AMD EPYC).", "relaxation of the likeliest forms by B3LYP-D4 in C-PCM water, in PySCF, 3 runs (15 to 25 atoms): 99 to 591 s each on 8 vCPUs (AMD EPYC, Intel Xeon).", "a search by a learned potential (OrbMol-v2, with a cheap continuum), with single points and forces by B3LYP-D4 in C-PCM water in PySCF (25 atoms): 411 s on 8 vCPUs (AMD EPYC).", "relaxation of the likeliest forms by B3LYP-D4 in C-PCM water, in PySCF (3 atoms): 17 s on 4 vCPUs (AMD EPYC).", "vibrations by B3LYP-D4 in C-PCM water, in PySCF (3 atoms): 5 s on 4 vCPUs (AMD EPYC).", "def2-TZVPD single points in PySCF, in four functionals in SMD water, and in ωB97M-V also in C-PCM and a vacuum, 7 runs (3 to 25 atoms): 11 to 590 s each on 4 vCPUs (AMD EPYC, Intel Xeon).", "vibrations by B3LYP-D4 in C-PCM water, in PySCF, 6 runs (15 to 28 atoms): 166 to 1,305 s each on 16 vCPUs (AMD EPYC, Intel Xeon).", "a search of outer waters by a learned potential (OrbMol-v2, with a cheap continuum), 8 runs (51 to 64 atoms): 582 to 2,458 s each on 32 vCPUs (AMD EPYC, Intel Xeon).", "relaxation with outer waters by B3LYP-D4 in C-PCM water, in PySCF, 7 runs (51 to 61 atoms): 709 to 1,567 s each on 16 vCPUs (AMD EPYC, Intel Xeon).", "def2-TZVPD single points in PySCF, in three functionals in SMD water, 2 runs (55 atoms): 1,072 to 1,727 s each on 16 vCPUs (AMD EPYC).", "def2-TZVPD single points in PySCF, in three functionals in SMD water, 6 runs (51 to 64 atoms): 611 to 1,296 s each on 32 vCPUs (AMD EPYC, Intel Xeon).", "vibrations with outer waters by B3LYP-D4 in C-PCM water, in PySCF, 14 runs (51 to 64 atoms): 1,533 to 4,208 s each on 32 vCPUs (AMD EPYC, Intel Xeon).", "a search by a learned potential (OrbMol-v2, with a cheap continuum), with single points by B3LYP-D4 in C-PCM water in PySCF (15 atoms): 181 s on 16 vCPUs (AMD EPYC).", "a search by a learned potential (OrbMol-v2, with a cheap continuum), with single points and forces by B3LYP-D4 in C-PCM water in PySCF (34 atoms): 1,437 s on 16 vCPUs (AMD EPYC).", "relaxation of the likeliest forms by B3LYP-D4 in C-PCM water, in PySCF (31 atoms): 1,865 s on 16 vCPUs (AMD EPYC).", "def2-TZVPD single points in PySCF, in four functionals in SMD water, and in ωB97M-V also in C-PCM and a vacuum, 4 runs (25 to 31 atoms): 763 to 1,455 s each on 8 vCPUs (AMD EPYC, Intel Xeon).", "relaxation with outer waters by B3LYP-D4 in C-PCM water, in PySCF (64 atoms): 1,250 s on 32 vCPUs (AMD EPYC)."]}